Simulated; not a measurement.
{"material": "amorphous Al₇₅Hf₂₅ oxynitride with 12% N", "nominal_atomic_percent": {"Al": 29.61, "Hf": 9.87, "N": 7.26, "O": 53.26}, "how_its_cells_were_made": "The learned potential PET-MAD-S 1.6 cooled 6 melts of about 99 atoms (starting temperature 3900 to 4400 K) at 85 to 96 K/ps, with its pressure corrected to DFT's, to 45% of their starting temperature, and then to 300 K in a few ps. VASP, in r²SCAN+rVV10 without spin, then relaxed each glass's atoms and volume at 0 K. Springs kept the hot anions from pairing. So fast a quench leaves more disorder than a real glass has, and the composition may really crystallise or unmix.", "cell": "Number 5 of 6. One cell's values scatter about the glass's.", "atoms_in_the_cell": {"Al": 29, "Hf": 10, "N": 7, "O": 53}, "structure": {"method": "A learned potential's quench, last relaxed in r²SCAN+rVV10 by our DFT code.", "cubic_cell_side_angstrom": 10.28, "positions_angstrom": {"Al": [[3.1, 6.59, 8.57], [8.66, 5.93, 0.06], [6.53, 2.05, 5.82], [4.82, 8.71, 9.17], [4.45, 0.92, 1.03], [2.19, 0.2, 10.0], [6.88, 9.09, 6.47], [6.46, 1.26, 3.01], [4.07, 9.18, 6.35], [0.55, 0.8, 4.85], [10.1, 7.04, 2.57], [6.44, 3.85, 1.05], [4.55, 0.93, 8.15], [6.31, 6.01, 6.4], [6.15, 5.75, 3.47], [8.29, 9.2, 3.8], [9.28, 1.33, 2.55], [9.06, 6.77, 5.35], [0.53, 4.16, 4.84], [8.46, 7.75, 8.27], [4.21, 2.77, 4.63], [7.98, 3.96, 4.19], [0.31, 4.16, 1.91], [8.91, 0.44, 7.02], [5.29, 8.72, 3.26], [0.64, 7.83, 10.24], [2.14, 1.67, 2.41], [5.52, 6.55, 0.69], [3.56, 4.47, 2.39]], "Hf": [[1.75, 1.89, 7.14], [9.45, 1.96, 9.91], [4.47, 3.87, 7.3], [2.3, 9.1, 2.95], [0.41, 5.5, 7.76], [7.84, 9.08, 0.94], [1.36, 8.61, 7.13], [3.08, 6.43, 4.96], [7.83, 3.72, 7.99], [2.25, 3.52, 9.86]], "N": [[8.86, 0.58, 0.93], [8.87, 5.32, 8.61], [9.08, 7.74, 10.03], [6.83, 9.77, 2.83], [0.43, 0.13, 6.55], [4.07, 0.04, 9.75], [7.39, 5.79, 4.89]], "O": [[8.2, 8.4, 5.32], [5.78, 2.0, 1.51], [7.96, 2.15, 3.38], [9.89, 7.49, 7.13], [8.71, 8.08, 2.48], [0.63, 2.49, 5.41], [7.63, 3.11, 10.02], [5.79, 2.12, 7.52], [9.9, 5.18, 5.95], [1.32, 9.12, 9.2], [9.66, 0.09, 3.76], [7.93, 3.2, 5.9], [6.98, 5.58, 0.41], [8.18, 9.46, 7.94], [1.94, 4.99, 4.29], [3.12, 2.97, 6.01], [3.62, 7.71, 3.37], [1.76, 0.09, 1.44], [6.22, 4.82, 7.76], [9.65, 4.25, 3.53], [1.14, 7.86, 1.69], [1.17, 3.68, 7.97], [5.49, 3.62, 5.48], [0.15, 7.19, 4.25], [2.05, 4.54, 1.48], [5.38, 8.75, 5.17], [4.79, 4.71, 1.1], [5.46, 9.64, 7.58], [3.49, 2.42, 8.5], [3.04, 2.07, 0.84], [3.47, 8.22, 7.84], [2.03, 0.61, 3.92], [0.19, 3.57, 0.19], [0.48, 2.33, 2.4], [5.89, 7.16, 2.38], [3.4, 4.87, 8.76], [1.41, 6.51, 9.33], [6.94, 7.39, 7.32], [3.24, 0.41, 6.93], [4.16, 9.96, 2.37], [6.26, 8.41, 10.21], [1.2, 1.49, 9.23], [2.56, 8.59, 5.42], [9.74, 5.69, 1.47], [2.03, 6.48, 6.85], [3.33, 2.85, 3.15], [6.89, 4.31, 2.74], [5.42, 1.45, 4.45], [8.95, 1.91, 8.0], [4.22, 7.13, 9.89], [4.42, 5.29, 3.72], [7.49, 0.52, 5.93], [4.51, 5.96, 6.33]]}}, "density": {"method": "The volume that VASP's r²SCAN+rVV10 gave after the learned potential's quench.", "known_error": "It was 4% from the measured density (root mean square) in 45 oxide glasses and dense films.", "g_per_cm3": 5.37}, "thermal_conductivity": {"method": "Calculated by the harmonic theory of Allen and Feldman, in r²SCAN+rVV10 without spin, by our plane-wave PAW DFT code. That relaxed the cell's atoms again at its volume, to 0.003 eV/Å, and found its force constants by perturbation theory, at 500 eV and Γ. They were interpolated to 4×4×4 wavevectors, with the long-ranged forces of the Born charges. A mode's diffusivity sums its couplings to the others by the heat flux, and we gave that sum's delta function a Gaussian's standard deviation of 1.5 meV, which is four spacings of the lower half of the modes. The modes have Bose–Einstein statistics, and the structure is frozen at every temperature. Anharmonicity, the long free paths of sound waves, any electrons' heat and a film's interfaces are left out.", "known_error": "It usually reads low, and it failed its check on films. For about 55 bulk oxide glasses at room temperature, it gave a median 0.8 of the measured value, and 0.65 to 1.1 for eight in ten. About a quarter of those were measured as diffusivities, which we multiplied by our own heat capacities. For 19 oxide and nitride films the median was 0.8 too, but that range was 0.5 to 1.6, and it predicted the changes between one laboratory's films no better than assuming none. In–Zn and In–Ga–Zn oxides read 0.45 to 0.75, and no oxide of Hf or Zr could be checked. Other temperatures are nearly unchecked, and the cold values can be much lower still, as Si₃N₄'s was at 100 K.", "at_300_k_w_per_m_k": 1.06, "along_x_y_and_z_at_300_k_w_per_m_k": [1.04, 1.12, 1.02], "by_temperature_w_per_m_k": {"100 K": 0.384, "150 K": 0.618, "200 K": 0.809, "250 K": 0.953, "300 K": 1.06, "400 K": 1.2, "500 K": 1.28, "600 K": 1.33}}, "dielectric_response": {"method": "Perturbation theory in r²SCAN+rVV10 by our DFT code, on a shifted 2×2×2 mesh, with the ions' part from the harmonic modes at Γ. One soft mode can dominate that part in a cell.", "known_error": "These weren't themselves checked against measurements. In 356 oxide cells both constants were a median 2% above those of a method in VASP, whose static constant erred by about 25% against measured oxides. That one was 1.6 to 1.8 times too high for five of nine films with much La or Zr, and only 0.4 to 0.6 of the four highest measured constants, those of Nb₂O₅, SrTa₂O₆, LaLuO₃ and a bismuth borate.", "electronic_dielectric_constant": 3.56, "static_dielectric_constant": 11.7, "mean_born_charges_e": {"Al": 2.86, "Hf": 4.52, "N": -2.48, "O": -2.09}}, "run_times": ["r²SCAN+rVV10 relaxation, perturbation theory with a field and Allen–Feldman sums in our DFT code (99 atoms): 422 s on 16 vCPUs (AMD EPYC)."]}